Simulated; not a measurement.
{"formula": "LiCe3(PO4)4", "space_group": "P1", "property": "orbital make-up of the electronic states", "method": {"name": "r²SCAN+U (U = 1 eV on Ce), with Löwdin's projections of the states", "program": "dft", "known_error": "We haven't tested it with a U on an f shell, and without a U another choice of orbitals often changes a share by 10 to 60% of itself, and typically moves a centre by 0.1 eV, or by 0.3 for an early metal's d and 0.7 for a metal's p."}, "notes": ["The DFT code projects the states on free atoms' orbitals, made orthogonal by Löwdin's method, and our own script averages over energy, so counts and shares are approximate.", "A shell's centre is the mean energy of the middle 80% of its filled states, over all its element's atoms, and its marks are the means around their 10% and 90% points. Its count includes its share of the bonds, so a formally empty shell has one too.", "What a shell has below the lowest energy that is counted, as in the 2s bands of N, O and F, is left out, so its count can be short.", "Energies are from the valence-band top, and states are counted down to −12 eV. A shell may have gaps between its marks, so its centre is a mean and needn't be a level. Weight in a distant band can pull a mark far out, and the centre too.", "The U lowers the filled states of the shell that it acts on and raises the empty ones, so these figures depend on its size.", "The shares of the highest filled and the lowest empty state are means over any states that are degenerate with them. Those within 0.3 eV can differ, since a flatter band nearby can outweigh that state.", "The rest of the states lies in shells that aren't named, such as most elements' outer s, or in no orbital, as between the atoms. Most metals' empty p shells aren't projected on, so their neighbours' counts and shares take in part of that weight.", "The d shell of Ce is wide enough to take in part of the neighbours' states, so its weight in the filled states can be too high.", "These states are calculated without spin–orbit coupling, which would split Ce 4f.", "The remaining notes are on the crystal's structure and ground state.", "In our tests on UO₂, CeO₂ and CeF₃, the gap in r²SCAN+U was about 1 to 3 eV too narrow (against the measured gaps in Chen and Kaltsoyannis, J. Phys. Chem. C 126, 11426, 2022; Lukens et al., Chemical Science, 2023; and Itoh et al., Journal of Luminescence, 2009).", "r²SCAN+U can choose the wrong magnetic order, or give one to a crystal that really has none."], "caution": "The crystal's structure or ground state is in some doubt; see the notes after the results.", "structure": {"cell": {"a": 5.835, "b": 5.846, "c": 9.26, "alpha": 84.18, "beta": 83.29, "gamma": 73.63}, "sites": [["Li", "1a", 0, 0, 0], ["Ce", "1a", 0.1821, 0.0786, 0.3919], ["Ce", "1a", 0.5548, 0.4544, 0.5365], ["Ce", "1a", 0.6755, 0.5947, 0.9204], ["P", "1a", 0.2979, 0.2063, 0.787], ["P", "1a", 0.4451, 0.3294, 0.1555], ["P", "1a", 0.8134, 0.7102, 0.2799], ["P", "1a", 0.9301, 0.8344, 0.6617], ["O", "1a", 0.0456, 0.3068, 0.8598], ["O", "1a", 0.1816, 0.7403, 0.58], ["O", "1a", 0.2811, 0.1686, 0.1484], ["O", "1a", 0.2951, 0.2028, 0.6181], ["O", "1a", 0.3522, 0.5832, 0.0842], ["O", "1a", 0.4047, 0.9553, 0.8556], ["O", "1a", 0.4532, 0.3339, 0.3238], ["O", "1a", 0.463, 0.374, 0.7945], ["O", "1a", 0.558, 0.7977, 0.3612], ["O", "1a", 0.6967, 0.2396, 0.0765], ["O", "1a", 0.7686, 0.6688, 0.6501], ["O", "1a", 0.8019, 0.7007, 0.1173], ["O", "1a", 0.836, 0.083, 0.5812], ["O", "1a", 0.9061, 0.4579, 0.3585], ["O", "1a", 0.9339, 0.844, 0.825], ["O", "1a", 0.9676, 0.872, 0.3002]], "relaxed_in": "r²SCAN+U (U = 1 eV on Ce)", "starting_structure": "a guess, made by putting other elements into another crystal's structure, and relaxing or resizing it with learned potentials"}, "values": {"filled_shells": {"Ce 5d": {"electrons_per_atom": 1.3, "centre_eV": -5.14, "lower_mark_eV": -7.9, "upper_mark_eV": -2.7}, "Ce 4f": {"electrons_per_atom": 0.9, "centre_eV": -1.85, "lower_mark_eV": -5.3, "upper_mark_eV": 0.0}, "P 3p": {"electrons_per_atom": 1.0, "centre_eV": -6.45, "lower_mark_eV": -7.1, "upper_mark_eV": -4.5}, "O 2p": {"electrons_per_atom": 4.9, "centre_eV": -4.08, "lower_mark_eV": -7.2, "upper_mark_eV": -2.1}}, "shares_within_0.3_eV_of_the_valence_band_top_percent": {"Ce 4f": 97, "O 2p": 2}, "shares_within_0.3_eV_of_the_conduction_band_bottom_percent": {"Ce 4f": 95, "O 2p": 4, "the rest": 1}, "shares_of_the_highest_filled_state_percent": {"Ce 4f": 97, "O 2p": 2}, "shares_of_the_lowest_empty_state_percent": {"Ce 4f": 94, "O 2p": 5, "the rest": 1}, "other_spins_edge_below_the_valence_band_top_eV": 1.56, "other_spins_edge_above_the_conduction_band_bottom_eV": 0.21, "top_and_bottom_have_opposite_spins": false}, "ground_state": {"method": "r²SCAN+U", "program": "dft", "energy_above_hull_meV_per_atom": 0, "magnetic_order": "ferromagnetic", "kind_of_order_is_decided_in_this_method": false}, "notes_on_the_results": {"notes": ["The remaining notes are on the crystal's structure and ground state.", "The crystal's relaxation began in space group Cm with 24 atoms in the primitive cell, and didn't keep that symmetry.", "The magnetic order is undecided, since the lowest states are too close to rank with confidence.", "The electrons with a U may settle in several states, and this is the lowest that a search found in this cell. An order of f orbitals can distort a crystal far more here than it really does."]}, "run_times": {"this_property": ["r²SCAN+U single point with density of states (24 atoms, 144 k-points, 600-point k-mesh for the density of states, spin-polarised): 15 min on 16 vCPUs (Intel Xeon)."]}}